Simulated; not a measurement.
{"formula": "CoCm2(SO4)2(TeO3)2", "space_group": "P-1", "property": "magnetic ground state among collinear orders", "method": {"name": "r²SCAN+U (U = 2.3 eV on Co)", "program": "dft", "known_error": "On oxides and halides with a U in our tests, it told rightly whether a magnet has a net moment or is an antiferromagnet in 158 of 184, missed measured ordered moments by 0.3 μB on average, and gave an order to 10 of 11 that really have none."}, "notes": ["The moments are spins alone, and a site's is that within a sphere whose radius is about 0.4 of its atom's shortest bond.", "A label such as O4 counts that element's sites, in the structure's order.", "The values with spin–orbit coupling rest on a further run, with no atom moved and the spins started along c. All the others leave it out.", "Nearly all the compounds of Cm from which the hull is built are copies of like elements' compounds, so a missing competing phase is likelier than usual.", "In our tests on oxides, the gap in r²SCAN with a U missed measured ones by 0.5 eV on average, and was about as often too wide as too narrow.", "With spin–orbit coupling a gap in r²SCAN+U is usually too narrow, so it needn't be nearer the real one than the gap without."], "caution": "Some of these results are doubtful; see the notes after them.", "structure": {"cell": {"a": 5.352, "b": 7.962, "c": 8.227, "alpha": 64.48, "beta": 72.65, "gamma": 86.31}, "sites": [["Co", "1a", 0, 0, 0], ["Cm", "2i", 0.088, 0.2505, 0.5177], ["Te", "2i", 0.4814, 0.7326, 0.1554], ["S", "2i", 0.2234, 0.7523, 0.754], ["O", "2i", 0.0792, 0.5946, 0.7646], ["O", "2i", 0.1212, 0.7793, 0.9273], ["O", "2i", 0.1826, 0.92, 0.588], ["O", "2i", 0.2536, 0.9237, 0.1625], ["O", "2i", 0.2555, 0.5666, 0.3907], ["O", "2i", 0.2798, 0.1914, 0.7575], ["O", "2i", 0.5053, 0.7226, 0.7225]], "relaxed_in": "r²SCAN+U (U = 2.3 eV on Co)", "starting_structure": "a guess, made by putting other elements into another crystal's structure, with its cell estimated from like compounds, by learned potentials and a fit to DFT's volumes"}, "values": {"magnetic_order": "ferrimagnetic", "kind_of_order_is_decided_in_this_method": false, "net_moment_μB_per_formula_unit": 3.0, "magnetisation_T": 0.12, "site_moments_μB": {"Co": 2.62, "Cm": [6.44, -6.44], "O4": 0.03, "O6": 0.04}, "with_spin_orbit": {"sizes_of_spin_moments_μB": {"Co": 2.62, "Cm": 6.26}, "net_spin_moment_μB_per_formula_unit": 3.0}, "without_it_on_the_same_k_points": {"sizes_of_spin_moments_μB": {"Co": 2.62, "Cm": 6.44}, "net_spin_moment_μB_per_formula_unit": 3.0}, "list_of_orders": [{"order": "spins opposed in none of the Cm–Co pairs at 3.48 Å, all of the Cm–Cm pairs at 3.93 Å and none at 4.31 Å", "energy_meV_per_magnetic_atom": -1.3}, {"order": "spins opposed in none of the Cm–Co pairs at 3.48 Å, all of the Cm–Cm pairs at 3.93 Å and all at 4.31 Å", "energy_meV_per_magnetic_atom": -1.3}, {"order": "spins opposed in all of the Cm–Co pairs at 3.48 Å, all of the Cm–Cm pairs at 3.93 Å and none at 4.31 Å", "energy_meV_per_magnetic_atom": -1.1}, {"order": "the ground state's order (spins opposed in half of the Cm–Co pairs at 3.48 Å, all of the Cm–Cm pairs at 3.93 Å and all at 4.31 Å)", "energy_meV_per_magnetic_atom": -0.9}, {"order": "Cm opposed to Co (spins opposed in all of the Cm–Co pairs at 3.48 Å, none of the Cm–Cm pairs at 3.93 Å and none at 4.31 Å)", "energy_meV_per_magnetic_atom": -0.3}, {"order": "parallel spins", "energy_meV_per_magnetic_atom": 0}]}, "ground_state": {"method": "r²SCAN+U", "program": "dft", "energy_above_hull_meV_per_atom": 0}, "notes_on_the_results": {"notes": ["By their coarse meshes of k-points, the list's energies can be several meV off.", "The magnetic order is undecided, since the lowest states are too close to rank with confidence. One of them has opposed spins and no net moment, and the values are for another. Spins are opposed in half of the Cm–Co pairs at 3.48 Å and in all of the Cm–Cm pairs at 3.93 Å.", "No state is clearly lower than this one, of those found from 17 collinear starts. The list's distances and energies, per Co or Cm atom, are from rougher runs with fewer k-points, on the structure relaxed from parallel spins. With the full k-points, and relaxed only where that promised a gain, this state lies 0.9 meV per Co or Cm atom below parallel spins. Relaxing this order promised next to no gain, so its structure is the one to which the parallel start relaxed. The gap depends on the order: in r²SCAN+U and on the same k-points, another state, with opposed spins and no net moment, has a gap that is 0.10 eV wider. The list leaves out further states, from −1.0 up.", "The electrons with a U may settle in several states, and this is the lowest that a search found in this cell."]}}